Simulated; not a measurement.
{"formula": "Sr3NiInO6", "space_group": "C2/c", "property": "effective masses", "method": {"name": "r²SCAN+U without spin–orbit coupling or phonons, as the bare bands' conductivity masses, averaged over each edge's carriers at 300 K", "program": "The DFT code and BoltzTraP2 26.3.1"}, "notes": ["A carrier's mass is the harmonic mean over directions.", "The distance to the next band is the least at one k-point, among the states within 0.1 eV of the edge.", "A density-of-states mass is that of one band with both spins which would hold as many carriers.", "Spin–orbit coupling on its heavy atoms can change the masses markedly.", "The moments are held in their order, which a real crystal may have lost at 300 K. Another order, even of nearly the same energy, can halve or double a heavy mass.", "Values are capped at 50 mₑ. A heavier mass is only rough, and the interpolation's noise can make it far too light.", "These masses can depend strongly on the U, and with the same U two codes differed by a quarter in one of our tests. Real carriers in such a crystal may hop as small polarons, which are left out.", "Coordinates of k are in the reciprocal axes of the conventional cell.", "The remaining notes are on the crystal's structure and ground state.", "In our tests on oxides, the gap in r²SCAN with a U missed measured ones by 0.5 eV on average, and was about as often too wide as too narrow.", "r²SCAN+U can choose the wrong magnetic order, or give one to a crystal that really has none.", "With a U, an order of the d orbitals can distort a crystal far more than it really does."], "caution": "Some of these results are doubtful; see the notes after them.", "structure": {"cell": {"a": 9.063, "b": 9.616, "c": 6.85, "beta": 92.45}, "sites": [["Sr", "4e", 0, 0.1192, 0.25], ["Sr", "8f", 0.1864, 0.4333, 0.3794], ["Ni", "4c", 0.25, 0.25, 0], ["In", "4e", 0, 0.7446, 0.25], ["O", "8f", 0.0696, 0.3469, 0.0452], ["O", "8f", 0.1258, 0.0929, 0.9135], ["O", "8f", 0.2221, 0.3214, 0.7048]], "relaxed_in": "r²SCAN+U (U = 2.4 eV on Ni)", "starting_structure": "a calculated one from the Materials Project"}, "values": {"electron_mass_mₑ": 4.3, "electron_masses_by_direction_mₑ": {"along b": 2.9, "along a": 3.0, "normal to the ab plane": "over 50"}, "electron_density_of_states_mass_mₑ": 4.3, "effective_density_of_conduction_states_at_300_K_per_cm3": 2.2e+20, "conduction_bottom_at": "Γ", "distance_to_the_next_conduction_band_of_its_spin_eV": 0.0, "distance_to_the_conduction_bottom_of_the_other_spin_eV": 1.57, "hole_mass_mₑ": 3.9, "hole_masses_by_direction_mₑ": {"along c": 1.9, "normal to the bc plane": 8.1, "along b": 9.3}, "hole_density_of_states_mass_mₑ": 4.3, "effective_density_of_valence_states_at_300_K_per_cm3": 2.2e+20, "valence_top_at": "near k = (0.8, 0, −0.5)", "distance_to_the_next_valence_band_of_its_spin_eV": 0.0, "distance_to_the_valence_top_of_the_other_spin_eV": 0.73}, "ground_state": {"method": "r²SCAN+U", "program": "dft", "energy_above_hull_meV_per_atom": 0, "magnetic_order": "ferromagnetic", "kind_of_order_is_decided_in_this_method": false}, "notes_on_the_results": {"notes": ["Electrons, whose edge lies at Γ: 2.85 mₑ along b, 2.95 along a and 68 normal to the ab plane, with a harmonic mean of 4.25. Their density-of-states mass, that of one band with both spins which would hold as many carriers as all their valleys do, is 4.28 mₑ. At the edge's own wavevector, the next band of its spin lies 0.05 eV higher. Among the states within 0.1 eV of the edge, that vertical distance falls to zero. The other spin's edge lies about 1.57 eV higher.", "The gap of these bands, 0.83 eV, is well under HSE06's, 2.29, but HSE06 can overstate the gaps of such compounds, so either may be the nearer.", "The remaining notes are on the crystal's structure and ground state.", "The crystal's relaxation began in space group R-3c with 22 atoms in the primitive cell, and didn't keep that symmetry.", "The magnetic order is undecided, since the lowest states are too close to rank with confidence.", "The gap depends on the order: in r²SCAN+U and on the same k-points, another state, with opposed spins and no net moment, has a gap that is 0.09 eV wider."], "on_the_method": {"known_error": "We have no test on magnets or on bands as narrow as its electrons' and holes', whose masses depend strongly on the functional and the U, and whose real carriers often hop as small polarons."}}, "run_times": {"this_property": ["r²SCAN+U single point with band energies, 6 runs (22 atoms, 128 k-points, spin-polarised): from 16 s (bands at 12 k-points) to 59 s (bands at 284 k-points) on 16 vCPUs, summing to 3.9 min.", "BoltzTraP2, band interpolation and Boltzmann transport (22 atoms, 4 bands, 313 irreducible k-points): 4 s on 4 vCPUs (Intel Xeon).", "Together these used 62 vCPU-minutes."]}}